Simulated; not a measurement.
{"fragment": "MoOCl4", "formula": "MoOCl4", "covered_by": "Cl*, 6 in the cell, or 5.3 a nm²", "face": "Mo(110)", "about": "Part of a network of reactions for the thermal atomic layer deposition of Mo on itself. The slab was cut from the crystal at rev-vdW-DF2's lattice (a = 3.149 Å), and is 6.7 Å thick, with its lowest 50% of atoms held. In rev-vdW-DF2's tests of this slab with Cl, CO and an adatom, a finer k-mesh than the energies' moved an energy of adsorption by up to 0.03 eV (1.5%), a wider cell (where the site was the same) by 0.02 eV (0.8%), and more held layers by 0.02 eV (0.9%), where the percentages are of those energies' mean size. ", "method": "Plane-wave PAW DFT in our DFT code. rev-vdW-DF2 made the structures and vibrations, from starts that learned potentials proposed, and r²SCAN+rVV10, optB88-vdW and RPBE are single points on those structures. optB88-vdW is close kin to rev-vdW-DF2, so their agreement shows little. RPBE has no dispersion, so it binds large fragments too weakly, to the slab and to each other. A star marks what is adsorbed. Energies are electronic, with no zero-point energy unless they say so. PET-MAD ran with D3 dispersion. The slab is Mo64, with its lowest 32 atoms held, in a cell of 1.12 nm² by 25 Å, with a dipole correction. Its k-mesh is 2×2 shifted for structures and 3×3 for energies, which are extrapolated from a Gaussian smearing of 0.2 eV. Each energy had a search for lower electronic states. rev-vdW-DF2's also tested for a magnet, and the other methods have spin only where it found one. In a bond or a structure the slab's atoms are marked (s) and the layer's (l), and z is from the slab's highest atom under the layer alone. Atoms count as bonded within 1.22 times the sum of their covalent radii plus 0.1 Å, and hollows of different stacking aren't told apart. Wavenumbers are with the slab held still, so by the reduced mass the stretch of a bond to one of its atoms is too low, by up to about half where that atom is much the lighter. The layer is held still too, so the stretch of a heavy atom's bond to one of its light atoms can be several times too low. The layer's copies are spectators, and whatever the equation names is added to them. Every structure has that same count, which stay whole on the slab but are arranged anew, and its energy is taken against the layer alone, as its own search arranged it, which needn't be the lowest way. What is added can squeeze the spectators into the rest of a small cell, which can cost more than on a wide face at this coverage. Only a metal atom that is added, bare or in a complex, may bond to spectators, and not if one of its ligands is their like. Any other bond to one counts as another species, and so as another step. Whether such a layer would form, or last at a process's temperature, isn't tested here.", "the_layer_alone_in_rev-vdW-DF2": {"copies_by_their_bonds": {"Cl to 3 Mo": 6}}, "known_errors": ["Against 9 binding energies of H, O and small molecules on Ru, Rh and Ir, derived from measurements, the mean absolute error was 0.33 eV (29% of the mean size) in rev-vdW-DF2, 0.49 (43%) in r²SCAN+rVV10, 0.33 (29%) in optB88-vdW and 0.29 (25%) in RPBE. In rev-vdW-DF2, all of them were too strong. RPBE's error is mostly that of NH₃ and two alkanes, which it binds too weakly or not at all. In rev-vdW-DF2, 7 differences between them of over 0.2 eV (0.61 on average) were 25% off, and 100% had the right sign. So rev-vdW-DF2 missed our pass mark (0.2 eV and 25%, with differences under 50% off and 85% right in sign). Trends between faces are barely tested. No measured case had a halogen, a precursor or a large ligand, or was on Mo or a compound.", "In all 26 whole reactions that were checked against tabulated enthalpies (of metal halides, carbonyls and RuO₄), all four methods put the way from the gaseous precursor to the film too far uphill, by a mean 1.6 to 1.9 eV a molecule (47% to 57% of the mean size). Their spread doesn't show this error, and how it's shared among the steps is unknown.", "That check is of clean faces. Among spectators only two values were checked, water's binding among O on Ru and CO's barrier to burning among O on Rh (with 0.44 of a layer, against the measured 0.5), and the mean absolute error was 0.18 eV (20% of the mean size) in rev-vdW-DF2, 0.33 (37%) in r²SCAN+rVV10, 0.18 (21%) in optB88-vdW and 0.27 (30%) in RPBE. These are too few for a pass.", "A lower arrangement may exist. A fragment that is no step's reactant has seldom had such a start.", "Of 161 random states and tops on covered faces, a search twice as long from another seed found one lower by over 0.1 eV for 29 (18%), by 1.12 eV at most, and only a higher one for 25. It found one for 1 of the 2 that had none.", "In 14 random cases with no spin in the narrower cells, VASP's r²SCAN+rVV10 gave the saddles' heights over their two ends within 0.008 eV of this program's on average (1.0% of their mean size), and 0.04 eV at worst."], "search": "The learned potential PET-MAD relaxed 56 starts, and then 32 changes to the lowest. The starts brought the free molecule down onto the layer or into a hole in it, or took its poses from the clean face, so a lower form may lie behind a barrier. One more had DFT's state on the clean face, held while the spectators settled. Some were set aside, as it broke up (6 starts). Another learned potential relaxed the lowest again. DFT relaxed 6 of the proposed structures.", "reaction": "MoOCl4(g) → MoOCl4*", "its_energy_eV": {"covered": {"rev-vdW-DF2": -4.56, "r²SCAN+rVV10": -5.1, "optB88-vdW": -4.48, "RPBE": -1.92, "range": "3.18 eV, 79% of their mean size (0.62 eV without RPBE)", "signs": "agree"}, "clean": {"rev-vdW-DF2": -6.07, "r²SCAN+rVV10": -6.79, "optB88-vdW": -5.98, "RPBE": -3.88}}, "rise_from_the_clean_face_eV": {"rev-vdW-DF2": 1.52, "r²SCAN+rVV10": 1.69, "optB88-vdW": 1.5, "RPBE": 1.97, "range": "0.47 eV, 28% of their mean size (0.19 eV without RPBE)", "signs": "agree"}, "entrance": "PET-MAD pressed the molecule through the layer onto the slab and lifted it off in several ways, and DFT relaxed only the highest point of the lowest one or two, with the height of its centre held and springs that keep its bonds from stretching far, which can raise it. A point whose layer then moved by over 0.8 Å is passed over, so the easiest way in may be lower. It lay 2.6 Å from the slab, and at -1.68 eV against the free molecule in rev-vdW-DF2. So no clear barrier over the gas was seen, but the potential may hide one further in. In rev-vdW-DF2 it takes 1.4 eV/Å to hold it there, so it's on a steep slope, and the top lies elsewhere.", "in_rev-vdW-DF2": {"bonded": "Mo to 4 Mo; Cl to 1 Mo (×2); Cl to 3 Mo; O to 3 Mo", "bonded_on_the_clean_face": "Mo to 4 Mo; Cl to 3 Mo (×2); Cl to 2 Mo; O to 3 Mo", "bonds_to_the_slab_Å": {"Mo1–Mo(s)": [2.5, 2.88, 3.02, 3.05], "Cl2–Mo(s)": [2.44], "Cl3–Mo(s)": [2.55, 2.74, 2.94], "Cl4–Mo(s)": [2.5], "O6–Mo(s)": [2.08, 2.09, 2.1]}, "own_bonds_Å": {"Mo1–Cl2": 2.4, "Mo1–Cl3": 2.56, "Mo1–Cl4": 2.42, "Mo1–Cl5": 2.36, "Mo1–O6": 2.13}, "bader_charge_e": -1.96, "bader_charges_e": {"Mo1": 1.22, "Cl2": -0.51, "Cl3": -0.53, "Cl4": -0.53, "Cl5": -0.53, "O6": -1.09}, "work_function_eV": {"the_layer_alone": 4.61, "with_it": 5.41}, "wavenumbers_cm-1": "53 71 80 106 125 144 155 183 194 214 223 234 275 313 337 428 444 475", "to_the_nearest_spectators_Å": ["O6–Cl(l) 2.91", "Cl3–Cl(l) 3.16", "Cl2–Cl(l) 3.21"], "structure_Å": "Mo1 0.00 0.00 2.01; Cl2 1.65 1.69 2.43; Cl3 -2.02 -1.58 2.05; Cl4 -1.60 1.76 2.48; Cl5 0.43 -0.86 4.17; O6 0.64 -1.85 1.16; Mo(s) 2.11 -0.92 0.01; Mo(s) 1.28 1.65 0.02; Mo(s) -0.64 -0.93 -0.22; Mo(s) -1.48 1.68 -0.01; Mo(s) -2.40 -3.51 -0.12; Mo(s) -3.31 -0.93 -0.05; Mo(s) 0.27 -3.52 -0.05; Cl(l) 3.45 -1.77 1.91; Cl(l) -4.67 0.13 1.84; Cl(l) 4.45 3.12 1.80"}, "doubts": ["Some of these results are doubtful; see the notes after them."], "notes_on_the_results": {"doubts": ["On PET-MAD 6 of 56 starts of MoOCl4* broke up, so it may split where it reaches the slab, as most of those starts put it in a ready hole in the layer. Its state is only the lowest that stayed whole.", "In rev-vdW-DF2 2 of 4 starts of MoOCl4* on the clean face didn't stay as they were. The lowest of those became MoOCl2* + 2 Cl*, 1.17 eV below the given state, which may be short-lived.", "On PET-MAD 63 of 64 starts of MoOCl4* on the clean face broke up, so it may split as it lands. Its state is only the lowest that stayed whole."]}, "run_times": ["a search for a fragment's layers with the learned potential PET-MAD (80 atoms): 1,005 s on 16 vCPUs (AMD EPYC).", "anneals by molecular dynamics, and relaxations with a learned potential, and not DFT (70 atoms): 75 s on one shared H100.", "relaxations with a learned potential, and not DFT, 2 runs (70 to 76 atoms): 1 to 2 s each on one shared H100.", "rev-vdW-DF2 relaxation of a slab in our DFT code, 11 runs (70 to 76 atoms): 36 to 213 s each on 16 vCPUs (AMD EPYC).", "rev-vdW-DF2 single point on a slab in our DFT code, with a search for lower electronic states, 6 runs (70 to 76 atoms): 19 to 383 s each on 16 vCPUs (AMD EPYC).", "a search for a fragment's poses with the learned potential PET-MAD (70 atoms): 375 s on 16 vCPUs (AMD EPYC).", "a search for a fragment's poses among spectators with the learned potential PET-MAD, 2 runs (76 atoms): 416 to 527 s each on 16 vCPUs (AMD EPYC).", "a search for spectators' places around a held fragment with the learned potential PET-MAD (76 atoms): 55 s on 16 vCPUs (Intel Xeon).", "r²SCAN+rVV10 single point on a slab in our DFT code, with a search for lower electronic states, 3 runs (70 to 76 atoms): 121 to 377 s each on 16 vCPUs (AMD EPYC).", "optB88-vdW single point on a slab in our DFT code, with a search for lower electronic states, 3 runs (70 to 76 atoms): 42 to 234 s each on 16 vCPUs (AMD EPYC).", "RPBE single point on a slab in our DFT code, with a search for lower electronic states, 3 runs (70 to 76 atoms): 31 to 170 s each on 16 vCPUs (AMD EPYC).", "rev-vdW-DF2 force constants of an adsorbate by finite differences in our DFT code (76 atoms): 460 s on 16 vCPUs (AMD EPYC).", "rev-vdW-DF2 relaxation with a molecule's height held in our DFT code, with the learned potential PET-MAD choosing the steps (76 atoms): 225 s on 16 vCPUs (AMD EPYC)."]}